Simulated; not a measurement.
{"step": "MoBr4* → MoBr3* + Br*", "face": "Mo(110)", "about": "Part of a network of reactions for the thermal atomic layer deposition of Mo on itself. The slab was cut from the crystal at rev-vdW-DF2's lattice (a = 3.149 Å), and is 6.7 Å thick, with its lowest 50% of atoms held. In rev-vdW-DF2's tests of this slab with Cl, CO and an adatom, a finer k-mesh than the energies' moved an energy of adsorption by up to 0.03 eV (1.5%), a wider cell (where the site was the same) by 0.02 eV (0.8%), and more held layers by 0.02 eV (0.9%), where the percentages are of those energies' mean size. ", "method": "Plane-wave PAW DFT in our DFT code. rev-vdW-DF2 made the structures and vibrations, from starts that learned potentials proposed, and r²SCAN+rVV10, optB88-vdW and RPBE are single points on those structures. optB88-vdW is close kin to rev-vdW-DF2, so their agreement shows little, and RPBE has no dispersion, so it binds large fragments too weakly. A star marks what is adsorbed. Each fragment is alone in its cell on a clean face, where a film that grows is crowded and rough. Energies are electronic, with no zero-point energy unless they say so. The slab is Mo64, with its lowest 32 atoms held, in a cell of 1.12 nm² by 22.5 Å, with a dipole correction. Its k-mesh is 2×2 shifted for structures and 3×3 for energies, which are extrapolated from a Gaussian smearing of 0.2 eV. Each energy had a search for lower electronic states. rev-vdW-DF2's also tested for a magnet, and the other methods have spin only where it found one. Wavenumbers are with the slab held still, so by the reduced mass the stretch of a bond to one of its atoms is too low, by up to about half where that atom is much the lighter. Reactants and products are each at their lowest found, and apart, from runs that aren't among those timed here. For a metal complex that any cycle doses, a whole silane, H2, O2, O3 and N2O, that is only among the forms in which it lands from the gas. Free molecules and solids were relaxed in rev-vdW-DF2 too, in cells and meshes of their own, and each method has one cutoff for them and the slab. Atoms count as bonded within 1.22 times the sum of their covalent radii plus 0.1 Å, and hollows of different stacking aren't told apart.", "search": "The learned potential PET-MAD began 18 scans and 40 guesses with the bonds half made, and refined the lowest, which it also tried at 24 other places. Another learned potential climbed from 32 copies of the lowest tops. DFT tried 3 of the lowest paths, and a lower one may exist. Moves between sites and conformers are taken to be faster than the step. One calculator jumped between all these structures, which is the likely cause of any warning on its trajectory's energy.", "known_errors": ["Against 15 barriers of small molecules on Ru, Rh, Ir and NiAl, derived from measurements (three are those of functionals that match molecular beams, one of them RPBE), the mean absolute error was 0.41 eV (46% of the mean size) in rev-vdW-DF2, 0.50 (55%) in r²SCAN+rVV10, 0.35 (39%) in optB88-vdW and 0.16 (18%) in RPBE. On average rev-vdW-DF2 put the 7 from the gas 0.56 eV (77%) too low, the 5 splittings on the surface 0.29 eV (31%) too low and the 3 recombinations 0.28 eV (22%) too high. In rev-vdW-DF2, 29 differences between them of over 0.2 eV (0.87 on average) were 58% off, and 86% had the right sign. So rev-vdW-DF2 missed our pass mark (0.2 eV and 25%, with differences under 50% off and 85% right in sign). RPBE met it. Trends between faces are barely tested. No measured case had a halogen, a precursor or a large ligand, or was on Mo or a silicide.", "In all 26 whole reactions that were checked against tabulated enthalpies (of metal halides, carbonyls and RuO₄), all four methods put the way from the gaseous precursor to the film too far uphill, by a mean 1.6 to 1.9 eV a molecule (47% to 57% of the mean size). Their spread doesn't show this error, and how it's shared among the steps is unknown.", "A random 162 steps were searched again on PET-MAD alone, about three times as hard and from another seed. In rev-vdW-DF2 its top was over 0.1 eV lower (about 14% of a typical barrier) in 24, and that much higher in 11. Only 10 of the lower ones were converged saddles that lead to the products, and those were at most 0.5 eV lower.", "As a test of the program alone, VASP made r²SCAN+rVV10 single points on the same structures for 1099 steps of smaller fragments without spin. Its barriers differed from our DFT code's by a mean 0.004 eV (0.6% of their mean size), and by at most 0.03."], "outcome": "On the lowest proposed path DFT couldn't converge this step's saddle, so the barrier is only an estimate, which may be too high or too low. The top is no stationary point: DFT relaxed it with its reacting coordinates held where PET-MAD's path was highest, and with springs on any other bond within the adsorbate that was about to part. ", "in_rev-vdW-DF2": {"apart": {"MoBr4*": "Mo to 3 Mo; Br to 3 Mo (×3); Br to 2 Mo", "Br*": "Br to 3 Mo"}, "at_the_top": {"bonds_to_the_slab_Å": {"Mo1–Mo(s)": [2.5, 2.55, 2.69], "Br2–Mo(s)": [2.71, 2.79, 3.07], "Br3–Mo(s)": [2.73, 2.76, 2.9], "Br4–Mo(s)": [2.72, 2.78], "Br5–Mo(s)": [2.71, 2.82, 3.07]}, "own_bonds_Å": {"Mo1–Br2": 2.74, "Mo1–Br3": 2.87, "Mo1–Br4": 2.79, "Mo1–Br5": 2.66}, "bader_charge_e": -1.58, "bader_charges_e": {"Mo1": 0.49, "Br2": -0.51, "Br3": -0.52, "Br4": -0.52, "Br5": -0.52}, "work_function_eV": {"clean": 4.84, "with_it": 4.31}, "d_band_centre_of_the_bonded_atoms_when_clean_eV": -0.21, "largest_move_of_a_slab_atom_Å": 0.13, "wavenumbers_cm-1": "32 53 66 71 75 82 96 106 117 123 128 135 160 177 203", "structure_Å": "Mo1 0.00 0.00 1.98; Br2 0.81 -2.60 2.31; Br3 2.84 0.35 2.25; Br4 -2.63 -0.79 2.45; Br5 -0.83 2.49 2.36; Mo(s) 1.39 -0.71 -0.03; Mo(s) 0.48 1.84 0.08; Mo(s) -1.39 -0.74 0.03; Mo(s) 2.30 -3.32 0.07; Mo(s) -0.48 -3.30 0.03; Mo(s) 4.16 -0.73 0.08; Mo(s) 3.15 1.91 0.03; Mo(s) -4.13 -0.66 0.11; Mo(s) -0.48 4.45 0.02; Mo(s) -2.31 1.94 0.03"}}, "notes": ["MoBr3* has no energy, as it relaxed to MoBr* + 2 Br*.", "Past the top further bonds part, to give MoBr2* + 2 Br*, so the path doesn't end at the equation's products, and any backward rate follows only from detailed balance."], "doubts": ["Some of these results are doubtful; see the notes after them."], "notes_on_the_results": {"doubts": ["On PET-MAD the molecule broke as it landed in 110 of 112 tries, so it probably also has a faster way to split than this one."]}, "run_times": ["a search for a fragment's poses with the learned potential PET-MAD (69 atoms): 486 s on 16 vCPUs (AMD EPYC).", "a search for a step's saddles with the learned potential PET-MAD (69 atoms): 613 s on 16 vCPUs (AMD EPYC).", "rev-vdW-DF2 search for a saddle and its ends in our DFT code, with the learned potential PET-MAD choosing the steps (69 atoms): 2,959 s on 16 vCPUs (AMD EPYC).", "rev-vdW-DF2 relaxation of a slab in our DFT code (64 atoms): 29 s on 16 vCPUs (AMD EPYC).", "rev-vdW-DF2 single point on a slab in our DFT code, with a search for lower electronic states, 3 runs (64 to 69 atoms): 19 to 379 s each on 16 vCPUs (AMD EPYC).", "r²SCAN+rVV10 single point on a slab in our DFT code, with a search for lower electronic states, 2 runs (64 to 69 atoms): 123 to 154 s each on 16 vCPUs (AMD EPYC).", "optB88-vdW single point on a slab in our DFT code, with a search for lower electronic states, 2 runs (64 to 69 atoms): 37 to 61 s each on 16 vCPUs (AMD EPYC, Intel Xeon).", "RPBE single point on a slab in our DFT code, with a search for lower electronic states, 2 runs (64 to 69 atoms): 32 to 54 s each on 16 vCPUs (AMD EPYC).", "searches for saddles and their ends with a learned potential, and not DFT (69 atoms): 16 s on one shared H100.", "rev-vdW-DF2 force constants of an adsorbate by finite differences in our DFT code (69 atoms): 522 s on 16 vCPUs (AMD EPYC)."]}